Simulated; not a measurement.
{"formula": "Au7Ga3", "space_group": "P6_3mc", "property": "plasma frequency and Fermi velocity", "method": {"name": "r²SCAN", "program": "The DFT code and BoltzTraP2 26.3.1", "known_error": "In our tests on 28 metals, its plasma frequencies missed the measured ones by 13% in the median and were mostly too high, most of all in the magnets Fe and FeSn, at 1.7 and 2.6 times the measured."}, "notes": ["BoltzTraP2 interpolated the bands from 360 irreducible k-points. The sums over the Fermi surface are at 300 K, without spin–orbit coupling. The plasma frequency is Drude's, unscreened. All electrons are taken to have one mean free path λ, which isn't calculated. Correlations that make electrons heavier are left out."], "structure": {"cell": {"a": 8.372, "c": 5.913}, "sites": [["Au", "2b", "1/3", "2/3", 0], ["Au", "6c", 0.1113, 0.8887, 0.3042], ["Au", "6c", 0.4664, 0.5336, 0.3575], ["Ga", "6c", 0.2042, 0.7958, 0.69]], "relaxed_in": "r²SCAN", "starting_structure": "a calculated one from the Alexandria database"}, "values": {"plasma_frequency_eV": 4.89, "rms_fermi_velocity_1e5_m_per_s": 7.79, "resistivity_times_mean_free_path_1e-16_ohm_m2": 17.8, "lowest_plasma_frequency_eV": 4.13, "highest_plasma_frequency_eV": 5.22, "resistivity_times_mean_free_path_along_best_axis_1e-16_ohm_m2": 15.6, "resistivity_times_mean_free_path_along_worst_axis_1e-16_ohm_m2": 24.6}, "ground_state": {"method": "r²SCAN", "program": "dft", "energy_above_hull_meV_per_atom": 27, "magnetic_order": "none"}, "notes_on_the_results": {"notes": ["The plasma frequency is 5.22 eV in the ab plane and 4.13 along c, with a root mean square of 4.89. On their own k-mesh, these sums have 0.27 states per eV and atom at the Fermi level.", "The resistivity times λ is 15.6 × 10⁻¹⁶ Ω m² in the ab plane and 24.6 along c, with a harmonic mean of 17.8."]}, "run_times": {"this_property": ["r²SCAN single point with band energies, 7 runs (20 atoms, 175 k-points): from 24 s (bands at 35 k-points) to 4.0 min (bands at 320 k-points) on 16 vCPUs (Intel Xeon), summing to 15 min.", "BoltzTraP2, band interpolation and Boltzmann transport, 4 runs (20 atoms): from 8 s (6 bands, 60 irreducible k-points) to 12 s (6 bands, 144 irreducible k-points) on 4 vCPUs (AMD EPYC), summing to 38 s.", "Together these used 3.9 vCPU-hours."]}}